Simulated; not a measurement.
{"material": "amorphous Hf₆₆Al₂₂Zr₁₂ oxide", "family": "amorphous high-κ oxides", "design": {"base": "Hf", "second": "Zr", "second_percent": 12, "third": "Al", "third_percent": 22, "fourth": null, "fourth_percent": 0, "nitrogen": 0}, "nominal_atomic_percent": {"Al": 7.61, "Hf": 22.84, "O": 65.4, "Zr": 4.15}, "method": "One cell of this glass, which learned potentials quenched from the melt and DFT then relaxed. One cell's values scatter about the glass's. Springs kept the hot anions from pairing. So fast a quench leaves more disorder than a real glass has, and the composition may really crystallise or unmix. VASP then calculated the cells in r²SCAN+rVV10 at one k-point, without spin. A cell counts as relaxed if no force is over 0.15 eV/Å. A learned potential proposes how the ions follow a strain or a field, and directions in which it slides are pinned. That can leave one cell's modulus a fifth too high. The moduli are Voigt's averages, an upper bound. Neighbours are counted within 1.32 times the cation's usual distance to its three nearest anions, and their means are over the cations. The mean bond length averages each kind of bond's median. The formation energy is from the elements' crystals and molecules, whose runs had their own cutoff and k-meshes, with no correction. The electrons' responses are plain r²SCAN's. The spectrum is of independent electrons on a finer mesh, with the empty bands raised by HSE06's shift. Tauc's line is fitted where α is 30,000 to 200,000 per cm, and no gap is given where it ends well below the cells' lowest transitions. The index is at 633 nm, from ε∞ in a finite field, with that spectrum's dispersion.", "check_against_measurements": {"summary": "Against measurements on dense films and bulk glasses of oxides and oxynitrides, this method's mean error, and its root-mean-square error in a change, were: density 1% low and 5% (45 cases); Young's modulus 18% low and 21% (29 cases); index 1% high and 3% (34 cases); dielectric constant κ 3% low and 37% (76 cases); Tauc gap 13% low and 23% (31 cases, and 1 with no value). Over amorphous materials of all sorts, they were 1% high and 2% for 50 bond lengths, and 1% high and 13% for 53 coordination numbers. No formation energy or thermal conductivity was compared.", "properties": {"density": {"bar": "met", "least_change_taken_as_resolved": "12%"}, "Young's modulus": {"bar": "missed, with an error in a change of 21% (23% among films), against a bar of 11% and 64% for predicting no change", "least_change_taken_as_resolved": "26%"}, "refractive index": {"bar": "missed, with an error in a change of 4.1% among films, against a bar of 3.5% and 19% for predicting no change", "least_change_taken_as_resolved": "7%"}, "dielectric constant κ": {"bar": "missed, with an error in a change of 37% (45% among films), against a bar of 15% and 90% for predicting no change", "least_change_taken_as_resolved": "57%"}, "Tauc gap": {"bar": "missed, with an error in a change of 23%, against a bar of 9% and 39% for predicting no change", "least_change_taken_as_resolved": "26%"}, "mean bond length": {"bar": "missed, with an error in a change of 2.7% among films, against a bar of 2% and 22% for predicting no change", "least_change_taken_as_resolved": "4%"}, "mean coordination number": {"bar": "missed, with an error in a change of 13% (15% among films), against a bar of 10% and 69% for predicting no change", "least_change_taken_as_resolved": "17%"}}}, "atoms_in_the_cell": {"Al": 8, "Hf": 23, "O": 66, "Zr": 4}, "density_g_per_cm3": 7.757, "youngs_modulus_gpa": 134.279, "mean_coordination": 5.971, "mean_bond_length_angstrom": 2.046, "formation_energy_ev_per_atom": -3.61, "static_dielectric_constant": 16.475, "refractive_index": 2.016, "tauc_gap_ev": 5.459, "bulk_modulus_gpa": 140.84, "shear_modulus_gpa": 50.063, "electronic_dielectric_constant": 3.956, "hse06_gap_between_levels_at_gamma_ev": 5.325, "failures": [], "structure_from_the_learned_potential": {"cubic_cell_side_angstrom": 10.717, "positions_angstrom": {"Al": [[7.874, 7.335, 9.737], [6.704, 4.563, 0.04], [2.179, 10.09, 5.847], [2.291, 7.44, 7.688], [7.975, 1.283, 3.177], [2.37, 10.161, 2.838], [6.672, 3.349, 8.212], [8.473, 4.114, 6.099]], "Hf": [[1.157, 1.989, 7.315], [5.132, 1.613, 3.861], [5.041, 0.784, 6.777], [5.152, 10.38, 1.128], [7.579, 4.607, 3.306], [1.392, 3.363, 10.319], [2.19, 7.627, 0.686], [8.41, 0.832, 6.412], [10.666, 5.701, 8.404], [3.114, 4.067, 4.825], [2.549, 10.309, 9.648], [3.712, 4.677, 7.839], [3.959, 4.685, 1.698], [10.08, 6.114, 1.079], [7.766, 8.901, 1.936], [10.343, 9.462, 8.148], [9.726, 9.078, 4.363], [9.043, 2.707, 0.445], [5.976, 6.445, 6.712], [10.711, 0.095, 1.051], [1.921, 7.419, 4.246], [4.351, 2.055, 9.873], [0.138, 1.86, 4.168]], "O": [[2.195, 4.091, 1.275], [9.25, 0.557, 8.276], [0.37, 7.616, 7.765], [4.038, 0.226, 2.843], [5.766, 8.602, 2.179], [9.822, 5.137, 6.579], [3.473, 0.79, 0.42], [0.777, 6.596, 10.386], [10.61, 7.314, 4.652], [9.381, 5.602, 2.98], [8.755, 0.601, 0.24], [10.15, 2.034, 6.253], [9.648, 9.664, 2.339], [1.114, 0.82, 2.686], [6.64, 7.559, 8.312], [2.144, 1.695, 9.172], [4.436, 5.107, 5.945], [9.112, 3.613, 4.533], [3.313, 3.851, 9.611], [6.848, 2.68, 3.326], [9.418, 9.649, 6.271], [7.72, 2.83, 6.954], [5.914, 4.899, 8.159], [3.84, 6.456, 0.503], [2.418, 8.221, 6.097], [6.902, 0.159, 2.347], [5.131, 2.518, 8.046], [7.911, 4.284, 1.304], [1.711, 9.579, 1.223], [9.357, 2.027, 2.336], [1.74, 5.657, 5.246], [1.593, 1.13, 5.396], [1.446, 10.463, 7.508], [4.348, 2.325, 5.478], [7.279, 5.275, 5.463], [8.034, 8.262, 3.767], [7.553, 3.304, 9.727], [6.612, 9.075, 10.595], [6.452, 6.288, 10.501], [5.249, 3.642, 0.473], [8.752, 8.836, 9.195], [6.009, 0.949, 10.478], [6.817, 0.199, 7.644], [0.474, 10.072, 9.909], [2.012, 5.725, 8.045], [4.212, 6.822, 7.957], [5.479, 7.682, 5.268], [1.094, 3.601, 4.061], [1.3, 9.51, 4.252], [5.948, 5.618, 2.737], [0.973, 6.91, 2.205], [6.536, 0.833, 5.207], [3.889, 10.401, 5.697], [8.622, 7.473, 0.799], [8.999, 6.007, 9.4], [4.091, 3.267, 3.175], [3.21, 8.389, 2.962], [10.334, 4.27, 0.322], [2.471, 3.4, 6.75], [0.389, 3.637, 8.54], [4.145, 0.177, 8.555], [3.419, 5.869, 3.423], [4.009, 9.05, 0.144], [2.565, 8.277, 9.237], [9.083, 0.569, 4.389], [0.219, 1.898, 0.221]], "Zr": [[5.011, 7.567, 9.763], [5.008, 7.305, 3.441], [7.599, 10.562, 9.48], [10.578, 5.209, 4.628]]}}, "structure_relaxed_by_dft": {"cubic_cell_side_angstrom": 10.712, "positions_angstrom": {"Al": [[7.874, 7.334, 9.753], [6.712, 4.554, 0.034], [2.177, 10.091, 5.837], [2.288, 7.432, 7.68], [7.963, 1.283, 3.174], [2.37, 10.16, 2.835], [6.665, 3.344, 8.201], [8.483, 4.091, 6.091]], "Hf": [[1.141, 1.993, 7.322], [5.124, 1.607, 3.869], [5.041, 0.779, 6.775], [5.147, 10.369, 1.125], [7.577, 4.599, 3.303], [1.398, 3.366, 10.328], [2.192, 7.63, 0.676], [8.403, 0.827, 6.406], [10.66, 5.704, 8.393], [3.109, 4.055, 4.831], [2.546, 10.306, 9.636], [3.705, 4.674, 7.839], [3.975, 4.688, 1.708], [10.08, 6.112, 1.068], [7.76, 8.905, 1.939], [10.338, 9.464, 8.146], [9.726, 9.077, 4.36], [9.048, 2.704, 0.441], [5.975, 6.433, 6.702], [10.708, 0.1, 1.06], [1.922, 7.414, 4.239], [4.352, 2.056, 9.867], [0.122, 1.874, 4.166]], "O": [[2.212, 4.078, 1.289], [9.248, 0.565, 8.278], [0.366, 7.615, 7.752], [4.032, 0.239, 2.821], [5.759, 8.609, 2.186], [9.821, 5.132, 6.573], [3.474, 0.789, 0.406], [0.796, 6.562, 10.371], [10.608, 7.312, 4.638], [9.373, 5.596, 2.965], [8.755, 0.597, 0.247], [10.127, 2.059, 6.251], [9.637, 9.667, 2.35], [1.109, 0.819, 2.694], [6.641, 7.541, 8.315], [2.148, 1.699, 9.166], [4.427, 5.109, 5.945], [9.111, 3.607, 4.515], [3.312, 3.85, 9.608], [6.839, 2.678, 3.327], [9.41, 9.648, 6.27], [7.707, 2.82, 6.943], [5.902, 4.894, 8.162], [3.842, 6.45, 0.515], [2.422, 8.231, 6.097], [6.896, 0.165, 2.331], [5.126, 2.513, 8.037], [7.909, 4.267, 1.302], [1.712, 9.582, 1.218], [9.355, 2.018, 2.335], [1.742, 5.663, 5.246], [1.572, 1.132, 5.404], [1.44, 10.46, 7.503], [4.359, 2.337, 5.492], [7.282, 5.261, 5.465], [8.032, 8.254, 3.77], [7.551, 3.29, 9.716], [6.618, 9.057, 10.6], [6.46, 6.281, 10.509], [5.251, 3.638, 0.464], [8.747, 8.827, 9.188], [6.0, 0.933, 10.458], [6.816, 0.194, 7.638], [0.471, 10.07, 9.905], [2.002, 5.718, 8.029], [4.201, 6.818, 7.954], [5.472, 7.678, 5.273], [1.097, 3.604, 4.07], [1.29, 9.509, 4.25], [5.942, 5.611, 2.74], [0.972, 6.917, 2.195], [6.545, 0.832, 5.2], [3.888, 10.422, 5.647], [8.627, 7.481, 0.806], [9.005, 6.0, 9.436], [4.098, 3.267, 3.183], [3.206, 8.401, 2.953], [10.346, 4.259, 0.351], [2.459, 3.397, 6.749], [0.384, 3.641, 8.55], [4.133, 0.168, 8.528], [3.409, 5.874, 3.42], [4.005, 9.039, 0.139], [2.55, 8.269, 9.236], [9.074, 0.575, 4.386], [0.228, 1.892, 0.219]], "Zr": [[5.007, 7.549, 9.756], [5.004, 7.308, 3.441], [7.601, 10.559, 9.477], [10.575, 5.218, 4.62]]}}, "run_times": ["melt and quench on the learned potential PET-MAD-S 1.6 (with VASP's single points, to correct its pressure), 6 runs (99 to 101 atoms): 5,763 to 11,593 s each on 4 vCPUs (AMD EPYC, Intel Xeon).", "r²SCAN+rVV10 relaxation in VASP, 6 runs (99 to 101 atoms): 258 to 890 s each on 16 vCPUs (AMD EPYC, Intel Xeon).", "r²SCAN response to a field in VASP, 4 runs (99 to 101 atoms): 1,729 to 2,368 s each on 16 vCPUs (AMD EPYC).", "r²SCAN+rVV10 force constants in VASP, 4 runs (99 to 101 atoms): 467 to 917 s each on 16 vCPUs (AMD EPYC, Intel Xeon).", "r²SCAN+rVV10 elastic constants in VASP, 6 runs (99 to 101 atoms): 798 to 2,097 s each on 16 vCPUs (AMD EPYC, Intel Xeon).", "HSE06 levels in VASP, 4 runs (99 to 101 atoms): 241 to 358 s each on 16 vCPUs (AMD EPYC).", "r²SCAN optical spectrum in VASP, 4 runs (99 to 101 atoms): 545 to 982 s each on 16 vCPUs (AMD EPYC, Intel Xeon)."]}